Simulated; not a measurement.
{"formula": "Mg2C", "space_group": "Fm-3m", "property": "band gap", "method": {"name": "HSE06, without phonons or spin–orbit coupling, but for the values that name the coupling", "program": "dft", "known_error": "In our tests on 150 semiconductors to which it gave 1 to 4 eV, HSE06 missed the measured gap by 0.3 eV on average, and was up to about 1 eV too narrow in ionic ones."}, "values": {"band_gap_eV": 1.4, "gap_type": "indirect", "valence_top_at": "Γ", "conduction_bottom_at": "X", "least_direct_gap_eV": 2.31, "least_direct_gap_at": "Γ", "band_gap_with_spin_orbit_eV": 1.4}, "structure": {"cell": {"a": 5.422}, "sites": [["Mg", "8c", 0.25, 0.25, 0.25], ["C", "4a", 0, 0, 0]], "relaxed_in": "r²SCAN", "starting_structure": "a calculated one from the Materials Cloud three-dimensional crystals database, as copied in the data set Massive Atomic Diversity"}, "ground_state": {"method": "r²SCAN", "program": "dft", "energy_above_hull_meV_per_atom": 161, "band_gap_eV": 1.11, "magnetic_order": "none"}, "notes_on_the_results": {"notes": ["Spin–orbit coupling doesn't change the gap in r²SCAN on this structure, and so is taken not to change HSE06's."]}, "run_times": {"this_property": ["HSE06 single point with band energies, 2 runs (3 atoms, 7×7×7 k-mesh): 5 s (bands at 1 k-point) and 12 s (bands at 3 k-points) on 16 vCPUs.", "r²SCAN+SOC single point with band energies (3 atoms, 6×6×6 k-mesh, with a search for the band edges): 10 s on 4 vCPUs (AMD EPYC).", "Together these used 5.2 vCPU-minutes.", "Of these, the runs added for a study of the band edges with spin–orbit coupling used 40 vCPU-seconds."]}}